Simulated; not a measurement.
{"formula": "ZrCl3", "space_group": "C2/m", "property": "effective masses", "method": {"name": "r²SCAN+rVV10 without spin–orbit coupling or phonons, as the bare bands' conductivity masses, averaged over each edge's carriers at 300 K", "program": "The DFT code and BoltzTraP2 26.3.1"}, "notes": ["The layers lie in the ab plane.", "A carrier's mass is the harmonic mean over directions.", "The distance to the next band is the least at one k-point, among the states within 0.1 eV of the edge.", "Coordinates of k are in the reciprocal axes of the conventional cell."], "caution": "Some of these results are doubtful; see the notes after them.", "values": {"electron_mass_mₑ": 3.1, "electron_masses_by_direction_mₑ": {"at 2° from the normal to the bc plane": 1.3, "along b": 6.7, "at 2° from c": 13}, "electron_mass_within_layers_mₑ": 2.2, "electron_density_of_states_mass_mₑ": 8.5, "effective_density_of_conduction_states_at_300_K_per_cm3": 6.2e+20, "conduction_bottom_at": "near k = (0.58, 0.12, −0.31)", "distance_to_the_next_conduction_band_eV": 0.34, "hole_mass_mₑ": 3.4, "hole_masses_by_direction_mₑ": {"along b": 1.7, "at 12° from a": 3.9, "at 12° from the normal to the ab plane": 20}, "hole_mass_within_layers_mₑ": 2.4, "hole_density_of_states_mass_mₑ": 4.3, "effective_density_of_valence_states_at_300_K_per_cm3": 2.2e+20, "valence_top_at": "zone-boundary point k = (0, 0, 0.5)", "distance_to_the_next_valence_band_eV": "over 3"}, "structure": {"cell": {"a": 6.303, "b": 10.613, "c": 6.071, "beta": 90.25}, "sites": [["Zr", "4g", 0, 0.1426, 0], ["Cl", "4i", 0.1731, 0, 0.7286], ["Cl", "8j", 0.1783, 0.3266, 0.7655]], "relaxed_in": "r²SCAN+rVV10", "starting_structure": "a calculated one from the Materials Project"}, "ground_state": {"method": "r²SCAN+rVV10", "program": "dft", "energy_above_hull_meV_per_atom": 4, "magnetic_order": "none", "kind_of_order_is_decided_in_this_method": false}, "notes_on_the_results": {"notes": ["Holes, whose edge lies at the zone-boundary point k = (0, 0, 0.5): 1.71 mₑ along b, 3.86 at 12° from a and 19.5 at 12° from the normal to the ab plane, with a harmonic mean of 3.35. Within the layers the mass runs from 1.71 mₑ along b to 4.00 along a, with a harmonic mean of 2.40. Their density-of-states mass, with all bands and valleys, is 4.26 mₑ. At the edge's own wavevector, the next band lies 3.51 eV lower. Among the states within 0.1 eV of the edge, that vertical distance falls to about 3.41 eV.", "The gap of these bands, 0.55 eV, is well under HSE06's with spin–orbit coupling, 1.27, so their edges may be other states than the real ones, or have other shapes.", "The remaining notes are on the crystal's structure and ground state.", "The crystal's relaxation began in space group P-31m with 8 atoms in the primitive cell, and didn't keep that symmetry.", "A rougher run with a net moment of 1 μB held in the primitive cell lay 6.8 meV per atom lower, so a state with moments probably lies lower.", "At its size, the gap in r²SCAN+rVV10 is typically 20 to 40% too narrow, by our tests, and can be under half the real one."], "on_the_method": {"known_error": "We have no test on bands as narrow as its electrons' and holes', whose masses depend strongly on the functional, and whose real carriers often hop as small polarons."}}, "run_times": {"this_property": ["r²SCAN+rVV10 single point with band energies, 5 runs (8 atoms, 5×5×5 k-mesh): from 6 s (bands at 84 k-points) to 12 s (bands at 320 k-points) on 16 vCPUs (AMD EPYC), summing to 46 s.", "r²SCAN+rVV10 single point with band energies (8 atoms, 5×5×5 k-mesh, bands at 1 k-point): 8 s on 4 vCPUs (AMD EPYC).", "BoltzTraP2, band interpolation and Boltzmann transport (8 atoms, 3 bands, 596 irreducible k-points): 9 s on 4 vCPUs (AMD EPYC).", "Together these used 13 vCPU-minutes."]}}